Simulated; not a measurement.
{"material": "hydrogenated amorphous silicon, with 10% H", "defect": "H vacancy", "method": "These results are calculated by density functional theory, in the hybrid HSE06 unless a key names another functional. The film is modelled by 6 periodic cells, with no surface, which were chosen from 20 for a low energy, a wide gap and few dangling bonds. First learned NEP potentials quenched them from the melt at about 20 K/ps and a chosen density, with springs against gas molecules, and the learned PET-MAD-S 1.6 annealed those. r²SCAN then aged each by keeping whichever of over 100 local disturbances lowered it, and r²SCAN+rVV10 relaxed it to zero stress. Plain r²SCAN then relaxed its atoms once more. Each site is a random H atom of a cell. The film only relaxes about the defect, and isn't melted or annealed with it. The search can move the defect by a bond or more, and to another place at each charge. A plane-wave PAW code relaxed each charge at fixed volume and spin, first in r²SCAN (500 eV) from distorted starts and from the neighbouring charges' structures, and then in HSE06 (450 eV) from the best of those, at Γ. Spin–orbit coupling and zero-point motion are left out. Charged cells have Kumagai and Oba's correction, and vertical levels that of Gake et al., both in our own code, with the film's dielectric constants from perturbation theory in r²SCAN, at Γ in one to three of its cells.", "known_error": "The cell's size and the search weren't tested for this film. In oxides and nitrides each moved a site's level in HSE06 by about 0.2 eV. Three of its six cells have a three-fold Si of their own, and HSE06 gaps about 0.35 eV narrower. A state with no unpaired electron may hold its pair away from any added defect.", "check_against_measurements": "Only one quantity was checked in this film. In HSE06, the U of the dangling bond that an H vacancy leaves was 0.15 eV, with a standard deviation of 0.24 over four sites, against about 0.3 from spin resonance.", "definitions": "A level is the Fermi level at which two relaxed charges are equal in energy, whatever barrier lies between them. A vertical level keeps the atoms of its first charge, and has no attraction between electron and hole. Each method's edges are its own highest filled and lowest empty levels of the same cell with nothing added. They can be tail states, and they and the film's own traps can lie on the miscoordinated atoms that a fast quench leaves. U is the level at which a charge gains an electron less that at which it loses one. It is given only at sites where every carrier is on or beside the defect, so its mean needn't be the difference of the mean levels. A carrier counts as spread if under about half of it lies in a sphere of 15 atoms' volume. So small a cell can't hold a shallow, hydrogen-like state. A state with no unpaired electron is spin-restricted. Each method has its own state of each charge, which is the lowest that it found, except that one with a spread carrier has to be 0.7 eV lower to count, and one with a carrier trapped elsewhere 0.5 eV. Charges that weren't tried can be lower, as the film itself can trap further carriers. A bond is any contact within 0.45 Å of the covalent radii's sum that no third atom bridges at over 80°. Formation energies have the Fermi level at the method's own valence edge, and exchange atoms with H₂ molecules. They leave out what the glass itself gained, where undoing the defect shows a gain. That as first relaxed is of the vacancy where it was made, with no search. An atom's spin or share is that in its Voronoi cell.", "charges_tried": ["+1", "0", "−1"], "site": "3 of 6", "place_angstrom": [4.53, 6.24, 8.79], "bonds_of_the_H_that_was_there_in_r2scan": "Si at 1.51 Å", "the_host_cells_atoms_by_number_of_bonds_in_r2scan": {"H": {"1": 12}, "Si": {"4": 108}}, "structure_before_relaxing_made_from_the_r2scan_host": {"lattice_angstrom": [[13.092, -0.107, 0.419], [-0.102, 13.151, -0.195], [0.42, -0.197, 13.669]], "positions_angstrom": {"H1": [7.37, 0.28, 14.15], "H2": [7.08, 10.82, 10.46], "H3": [6.27, 8.94, 11.73], "H4": [3.69, 0.31, 10.51], "H5": [7.5, 12.5, 8.86], "H6": [2.49, 1.57, 0.04], "H7": [5.44, 0.94, 9.46], "H8": [5.31, 12.03, 9.35], "H9": [3.53, 3.29, 0.31], "H10": [2.02, 3.11, 12.5], "H11": [5.24, 0.09, 12.86], "Si12": [9.2, 2.67, 0.45], "Si13": [9.22, 7.9, 8.12], "Si14": [5.85, 9.51, 3.72], "Si15": [3.62, 3.56, 8.91], "Si16": [6.36, 6.11, 5.45], "Si17": [1.07, 11.86, 9.48], "Si18": [5.05, 0.14, 4.82], "Si19": [4.52, 8.5, 0.64], "Si20": [11.64, 3.73, 10.83], "Si21": [10.84, 5.83, 13.59], "Si22": [9.3, 12.93, 11.33], "Si23": [1.98, 12.8, 6.16], "Si24": [3.31, 0.64, 3.17], "Si25": [3.12, 4.89, 7.03], "Si26": [6.84, 10.6, 1.84], "Si27": [6.11, 6.5, 3.17], "Si28": [12.26, 4.75, 0.59], "Si29": [9.53, 12.3, 1.13], "Si30": [12.66, 8.75, 6.52], "Si31": [11.69, 2.58, 3.74], "Si32": [11.62, 10.87, 7.05], "Si33": [3.86, 3.32, 5.41], "Si34": [4.82, 11.8, 12.43], "Si35": [7.37, 0.67, 4.51], "Si36": [11.56, 1.54, 10.22], "Si37": [4.92, 11.03, 5.27], "Si38": [12.8, 0.67, 14.03], "Si39": [1.67, 2.43, 9.47], "Si40": [4.31, 9.27, 9.75], "Si41": [6.95, 3.21, 7.7], "Si42": [5.16, 1.91, 8.38], "Si43": [1.43, 4.48, 12.39], "Si44": [12.91, 3.35, 6.95], "Si45": [11.78, 12.35, 1.74], "Si46": [8.58, 3.84, 10.55], "Si47": [3.6, 4.35, 1.35], "Si48": [4.95, 10.8, 0.65], "Si49": [9.93, 4.06, 12.43], "Si50": [8.07, 12.18, 2.91], "Si51": [1.91, 0.54, 12.98], "Si52": [12.14, 0.24, 4.07], "Si53": [11.72, 0.04, 12.05], "Si54": [2.09, 5.97, 0.35], "Si55": [10.91, 6.9, 9.48], "Si56": [12.92, 10.21, 1.94], "Si57": [0.6, 3.64, 4.22], "Si58": [4.31, 6.86, 6.4], "Si59": [7.86, 3.88, 1.9], "Si60": [12.3, 11.05, 11.11], "Si61": [8.82, 10.16, 0.56], "Si62": [9.22, 1.57, 9.99], "Si63": [9.26, 10.53, 4.07], "Si64": [0.13, 12.56, 7.48], "Si65": [7.81, 2.95, 4.09], "Si66": [9.67, 10.25, 8.28], "Si67": [1.59, 9.35, 4.98], "Si68": [6.2, 3.82, 5.56], "Si69": [3.1, 11.76, 1.71], "Si70": [11.12, 7.55, 11.88], "Si71": [0.88, 5.22, 7.79], "Si72": [13.08, 1.56, 8.45], "Si73": [8.5, 7.1, 5.87], "Si74": [3.05, 7.82, 13.1], "Si75": [1.41, 9.53, 13.22], "Si76": [9.28, 5.8, 2.05], "Si77": [3.33, 7.42, 10.82], "Si78": [7.71, 9.17, 5.17], "Si79": [8.78, 0.35, 13.66], "Si80": [5.61, 11.04, 10.41], "Si81": [5.88, 5.07, 1.33], "Si82": [13.06, 8.96, 11.84], "Si83": [7.33, 7.9, 11.59], "Si84": [11.37, 2.73, 1.39], "Si85": [9.33, 9.08, 12.05], "Si86": [0.19, 6.35, 1.69], "Si87": [13.01, 7.26, 8.4], "Si88": [4.5, 5.42, 10.06], "Si89": [8.79, 0.04, 6.31], "Si90": [10.01, 10.77, 10.53], "Si91": [1.46, 10.79, 3.12], "Si92": [10.63, 12.04, 5.26], "Si93": [8.98, 1.9, 7.72], "Si94": [1.35, 8.28, 9.61], "Si95": [10.29, 4.69, 9.17], "Si96": [0.79, 6.0, 3.95], "Si97": [9.67, 8.93, 2.33], "Si98": [7.25, 7.24, 9.24], "Si99": [2.83, 3.04, 3.3], "Si100": [3.89, 1.22, 6.52], "Si101": [6.42, 10.16, 6.84], "Si102": [5.46, 8.32, 7.99], "Si103": [9.93, 3.73, 4.88], "Si104": [2.75, 7.37, 4.55], "Si105": [11.91, 8.21, 2.61], "Si106": [2.87, 10.67, 6.37], "Si107": [6.8, 6.92, 13.76], "Si108": [2.47, 10.16, 8.68], "Si109": [4.32, 7.94, 2.92], "Si110": [11.99, 7.28, 4.79], "Si111": [6.81, 4.91, 9.47], "Si112": [2.23, 0.55, 10.7], "Si113": [7.91, 11.67, 7.71], "Si114": [2.61, 11.56, 13.19], "Si115": [1.21, 12.97, 3.98], "Si116": [7.8, 7.55, 1.97], "Si117": [10.55, 3.54, 7.12], "Si118": [0.75, 4.46, 10.13], "Si119": [10.01, 6.0, 4.35]}}, "gap_in_hse06_ev": 1.63, "gap_in_r2scan_ev": 1.26, "levels": [{"charges": "+1/0", "above_valence_edge_in_hse06_ev": 0.53, "below_conduction_edge_in_hse06_ev": 1.1, "above_valence_edge_in_r2scan_ev": 0.28, "notes_on_hse06": ["Here a carrier lies mainly on the film's atoms beyond the defect's first neighbours at charge 0, in a trap that the film has anyway or that the defect made, or the defect has moved."]}, {"charges": "0/−1", "above_valence_edge_in_hse06_ev": 0.92, "below_conduction_edge_in_hse06_ev": 0.71, "above_valence_edge_in_r2scan_ev": 0.73, "notes_on_hse06": ["Here a carrier lies mainly on the film's atoms beyond the defect's first neighbours at charge 0, in a trap that the film has anyway or that the defect made, or the defect has moved."]}], "neutral_formation_energy_as_first_relaxed_in_hse06_ev": 0.1, "neutral_formation_energy_as_first_relaxed_in_r2scan_ev": 0.01, "gained_by_the_glass_itself_in_r2scan_ev": 0.08, "states_in_hse06": [{"charge": "+1", "unpaired_electrons": 0, "lowest_of_the_charges_tried_at_fermi_levels": "below 0.53 eV", "formation_energy_in_hse06_ev": -1.22, "formation_energy_in_r2scan_ev": -0.94, "correction_included_in_hse06_ev": 0.08, "shortest_new_or_shortened_bonds_of_the_film": ["Si43–Si88 at 2.38 Å", "Si28–Si76 at 2.39 Å", "Si20–Si21 at 2.46 Å"], "unpaired_electrons_tried_in_either_method": [0], "starts": {"HSE06": 1, "r²SCAN": 11}, "largest_force_ev_per_angstrom": 0.033, "relaxed_positions_of_atoms_that_moved_over_0.15_angstrom": {"H10": [2.55, 3.0, 12.21], "Si20": [11.82, 4.01, 10.98], "Si21": [11.24, 5.57, 12.78], "Si28": [11.43, 5.09, 1.26], "Si36": [11.58, 1.76, 10.39], "Si43": [2.57, 4.46, 11.92], "Si49": [9.59, 4.05, 12.57], "Si54": [2.03, 5.86, 0.27], "Si55": [10.9, 6.98, 9.32], "Si59": [7.82, 3.8, 2.05], "Si70": [11.15, 7.64, 11.63], "Si76": [9.35, 5.59, 2.32], "Si77": [3.32, 7.41, 10.66], "Si88": [4.32, 5.17, 10.46], "Si111": [6.69, 4.87, 9.58], "Si116": [7.97, 7.4, 1.92], "Si118": [1.01, 4.49, 10.09], "Si119": [9.98, 6.0, 4.56]}}, {"charge": "0", "unpaired_electrons": 1, "carriers": "some trapped elsewhere in the film", "lowest_of_the_charges_tried_at_fermi_levels": "above 0.53 eV and below 0.92 eV", "formation_energy_in_hse06_ev": -0.69, "formation_energy_in_r2scan_ev": -0.66, "shortest_new_or_shortened_bonds_of_the_film": ["Si20–Si21 at 2.33 Å", "Si49–Si107 at 2.38 Å", "Si43–Si88 at 2.38 Å"], "atoms_with_most_spin": [{"atom": "Si19", "spin": 0.52, "from_where_the_vacancy_was_made_angstrom": 6.0, "bonds": "Si at 2.30, Si at 2.32, Si at 2.33 Å"}], "other_minima": [{"uncorrected_energy_over_this_in_hse06_ev": 0.11, "unpaired_electrons": 1}, {"uncorrected_energy_over_this_in_hse06_ev": 0.83, "unpaired_electrons": 1, "carriers": "on or beside the defect"}], "unpaired_electrons_tried_in_either_method": [1], "starts": {"HSE06": 3, "r²SCAN": 15}, "largest_force_ev_per_angstrom": 0.022, "relaxed_positions_of_atoms_that_moved_over_0.15_angstrom": {"H2": [7.09, 10.69, 10.57], "H3": [6.18, 8.62, 12.06], "H10": [2.56, 3.01, 12.19], "Si12": [9.04, 2.74, 0.51], "Si15": [3.75, 3.61, 8.78], "Si19": [4.34, 8.65, 0.64], "Si20": [11.98, 4.04, 10.97], "Si21": [11.23, 5.42, 12.69], "Si28": [11.41, 5.08, 1.22], "Si36": [11.63, 1.8, 10.43], "Si39": [1.82, 2.39, 9.32], "Si43": [2.6, 4.47, 11.88], "Si49": [9.12, 4.48, 12.8], "Si54": [2.04, 5.85, 0.25], "Si55": [10.93, 6.97, 9.34], "Si59": [7.8, 3.72, 2.19], "Si62": [9.32, 1.63, 10.09], "Si65": [7.83, 2.83, 4.32], "Si70": [11.16, 7.57, 11.68], "Si76": [9.38, 5.5, 2.41], "Si77": [3.33, 7.38, 10.65], "Si81": [5.91, 4.96, 1.46], "Si83": [7.32, 7.72, 11.68], "Si88": [4.38, 5.15, 10.46], "Si95": [10.44, 4.71, 9.3], "Si103": [9.95, 3.66, 5.07], "Si107": [7.55, 6.12, 13.52], "Si116": [8.05, 7.3, 1.85], "Si117": [10.66, 3.48, 7.27], "Si118": [1.09, 4.5, 10.02], "Si119": [10.02, 5.96, 4.62]}}, {"charge": "−1", "unpaired_electrons": 0, "carriers": "paired, and not located", "lowest_of_the_charges_tried_at_fermi_levels": "above 0.92 eV", "formation_energy_in_hse06_ev": 0.22, "formation_energy_in_r2scan_ev": 0.07, "correction_included_in_hse06_ev": 0.09, "shortest_new_or_shortened_bonds_of_the_film": ["Si20–Si21 at 2.33 Å", "Si43–Si88 at 2.38 Å", "Si28–Si76 at 2.40 Å"], "other_minima": [{"uncorrected_energy_over_this_in_hse06_ev": 0.67, "unpaired_electrons": 2, "carriers": "some away from the defect"}], "unpaired_electrons_tried_in_either_method": [0, 2], "starts": {"HSE06": 2, "r²SCAN": 18}, "largest_force_ev_per_angstrom": 0.011, "relaxed_positions_of_atoms_that_moved_over_0.15_angstrom": {"H3": [6.18, 8.67, 11.91], "H10": [2.57, 3.02, 12.18], "Si12": [9.03, 2.77, 0.49], "Si15": [3.74, 3.62, 8.78], "Si19": [4.67, 8.36, 0.52], "Si20": [11.97, 4.06, 10.98], "Si21": [11.19, 5.43, 12.69], "Si28": [11.4, 5.09, 1.21], "Si36": [11.63, 1.81, 10.44], "Si39": [1.81, 2.4, 9.33], "Si43": [2.61, 4.49, 11.88], "Si49": [9.04, 4.55, 12.82], "Si55": [10.93, 6.98, 9.34], "Si59": [7.79, 3.73, 2.19], "Si62": [9.32, 1.65, 10.1], "Si65": [7.82, 2.84, 4.32], "Si70": [11.16, 7.58, 11.68], "Si76": [9.36, 5.52, 2.4], "Si81": [5.89, 4.98, 1.49], "Si83": [7.33, 7.75, 11.63], "Si88": [4.38, 5.17, 10.45], "Si95": [10.43, 4.72, 9.31], "Si103": [9.95, 3.68, 5.07], "Si107": [7.41, 6.23, 13.55], "Si116": [8.0, 7.31, 1.87], "Si117": [10.65, 3.49, 7.27], "Si118": [1.08, 4.52, 10.03], "Si119": [10.01, 5.97, 4.6]}}], "converged_relaxations_on_16_vcpus": {"HSE06": {"count": 6, "median_seconds": 106, "longest_seconds": 134}, "r²SCAN": {"count": 44, "median_seconds": 26, "longest_seconds": 59}}}